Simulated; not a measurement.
{"material": "amorphous SiO₂/largely crystalline HfO₂ with an oxide layer of 75% Ti and 25% Ce", "family": "dipole layers between amorphous silica and largely crystalline hafnia", "design": {"dopant": "Ti", "codopant": "Ce", "share": 25}, "added_cations_1e14_per_cm2": {"Ce": 1.81, "Ti": 5.44}, "method": "Learned potentials made this structure. NEP89 quenched the two films, and PET-MAD relaxed them, and then, with every mass set to 25 u, melted the middle of the stack at 5000 K, held it at 3200 K for 4.5 ps, cooled it to 1400 K in 9 ps and then to 100 K, and relaxed it. r²SCAN at 500 eV (PAW, Γ point, dipole correction) then relaxed it for up to 12 steps, towards 0.12 eV/Å. Atoms tagged 0 stayed where the potentials put them, and those tagged 2 moved as one body. The undoped stacks' and crystalline oxides' values were calculated beforehand in the DFT code, with the same PAW files. A threshold shift is the vacuum step of a blank, which is the same stack with a layer of HfO₂, less this stack's.", "check_against_measurements": "This method missed its check: for six elements, differences between mean shifts were 0.32 V off, where 0.25 was allowed and predicting no change gives 0.44. That supports a large change's direction, and not its size. The other quantities are unchecked. No measured shift was compared for Ce. Measured with Ti alone, in other stacks: about +0.25 V for 1 nm of its oxide (Maeng et al., Applied Physics Letters 96, 082905, 2010).", "limits": "There is no silicon channel, gate metal or fixed charge, and the layer was put at the interface by hand. The potentials have no explicit long-range electrostatics. PET-MAD's energies favour large dipoles more than r²SCAN's do, so it probably exaggerates differences between layers. The slab's free faces can set its gap. The melt's height is fixed by an assumed volume for each oxide, which the added thickness mostly repeats.", "note": "This is one small glass. Its step scatters from glass to glass by 0.6 to 1.2 V, depending on the layer, so only the mean of many is a prediction. A state's shares are as the DFT code divides it among the atoms, and another division would give other shares.", "zero_of_the_shifts": "The blank only adds HfO₂ to HfO₂, which should shift nothing, yet its vacuum step lies 0.26 ± 0.05 V from that of the stack with no layer, for an unknown cause. So the zero of these shifts is unsure by about that much, and those from the blank were mostly more negative than the measured ones.", "threshold_shift_of_all_cells_V": {"mean": -0.278, "standard_error": 0.061, "cells": 122, "mean_from_the_stack_with_no_layer": -0.015}, "r2SCAN": {"vacuum_step_hafnia_less_silica_eV": -1.375, "slab_gap_eV": 1.377, "highest_filled_state_shares": {"Si": 0.02, "O": 0.95, "Hf": 0.01, "Ti": 0.02, "Ce": 0.0}, "lowest_empty_state_shares": {"Si": 0.0, "O": 0.04, "Hf": 0.0, "Ti": 0.0, "Ce": 0.96}, "threshold_shift_V": -0.104, "largest_force_left_eV_per_angstrom": 0.097, "dopants": {"Ce": {"effective_coordination_number": 5.78, "oxygen_bond_angstrom": 2.288, "share_of_its_oxygens_on_Si": 0.15, "share_of_its_oxygens_on_Hf": 0.85}, "Ti": {"effective_coordination_number": 4.3, "oxygen_bond_angstrom": 1.866, "share_of_its_oxygens_on_Si": 0.44, "share_of_its_oxygens_on_Hf": 0.48}}, "Si_O_Si_bridges": 40, "oxygens_on_one_Si": 16, "O_O_bonds": 0}, "structure_from_the_learned_potentials": {"cell_angstrom": [10.5, 10.5, 29.0], "elements": "Si O Si O O O O O O Si O O Si O O O Si O O O Si O O O Si O O O O O Si O Si Si Si Si Si Si O O O O O Si Si O O O Si O O Si O Si Si O O Si O Si O O O O Si O O O O O Si O O Hf O O O O O O O O Hf Hf O Hf O O Hf O O O O O O O O O Hf Hf Hf Hf Hf Hf Hf O Hf O O O O O Hf Hf Hf Hf O O O Hf O O O Hf O O O Hf O O O O O Hf Hf O O O O Hf O Hf O O Ti O Ce O O Ti O O Ce O Ti O O O O Ti Ti O O O Ti O O O", "tags": "001010011000010001111111000001010000111000110110110101100110010001101110211221221112112121212112221212111221111211212211222211222212122112121221111111111111111111111111", "positions_angstrom": [[4.132, 8.754, 5.859], [2.688, 8.373, 5.157], [0.581, 8.744, 13.037], [7.721, 10.191, 6.22], [9.652, 9.219, 12.415], [3.812, 10.216, 6.466], [1.936, 1.716, 5.977], [3.928, 2.503, 10.164], [4.426, 9.234, 11.914], [5.612, 3.394, 6.57], [0.353, 2.418, 8.067], [10.269, 0.332, 6.573], [8.254, 7.881, 8.394], [9.152, 2.817, 10.256], [8.756, 3.938, 7.829], [3.432, 5.638, 8.277], [9.342, 2.672, 8.66], [2.661, 0.057, 10.47], [5.304, 1.537, 19.993], [4.51, 4.797, 10.525], [3.03, 9.067, 11.052], [3.47, 6.167, 12.354], [7.826, 4.95, 10.809], [1.941, 5.934, 10.123], [0.407, 1.832, 6.528], [3.043, 1.366, 8.246], [9.001, 9.326, 8.377], [4.945, 4.82, 6.147], [0.233, 7.231, 5.478], [1.761, 8.63, 11.937], [9.237, 6.753, 5.917], [3.235, 8.077, 9.766], [8.638, 3.799, 6.202], [2.546, 6.866, 8.902], [3.883, 5.871, 6.722], [1.753, 7.31, 6.004], [2.981, 5.194, 11.164], [7.79, 6.526, 11.161], [5.195, 0.282, 10.044], [9.83, 2.774, 5.701], [2.514, 5.866, 5.827], [5.71, 3.415, 8.175], [2.149, 3.972, 11.855], [1.524, 3.763, 13.342], [7.04, 8.724, 6.001], [6.444, 2.879, 10.507], [0.235, 4.749, 13.646], [8.46, 1.379, 8.182], [5.149, 3.469, 9.754], [8.859, 0.547, 13.981], [4.424, 7.41, 6.747], [8.276, 9.71, 13.178], [5.634, 8.903, 5.196], [4.832, 0.896, 15.993], [7.863, 3.376, 11.09], [9.16, 6.843, 7.54], [8.917, 5.226, 5.489], [3.717, 0.989, 9.691], [8.002, 7.397, 9.847], [3.354, 1.25, 6.678], [6.888, 8.104, 7.522], [3.786, 2.12, 15.822], [7.098, 3.296, 5.905], [4.581, 2.198, 6.166], [8.854, 0.055, 7.332], [2.561, 4.467, 14.444], [6.33, 6.918, 11.693], [1.863, 7.658, 7.624], [6.184, 1.574, 15.282], [10.472, 10.177, 17.946], [5.572, 10.384, 11.625], [8.114, 7.74, 5.254], [9.19, 1.567, 23.789], [5.346, 5.879, 13.01], [2.898, 4.955, 20.076], [6.381, 1.565, 23.839], [9.191, 5.069, 23.786], [0.16, 3.293, 17.975], [1.451, 3.316, 22.027], [3.946, 8.566, 23.79], [5.163, 0.671, 17.591], [5.322, 3.901, 13.731], [6.865, 8.367, 18.596], [10.485, 10.314, 23.416], [8.104, 8.495, 20.212], [9.459, 3.273, 19.677], [3.941, 1.572, 23.785], [2.448, 0.221, 18.199], [7.818, 1.566, 22.316], [5.886, 6.452, 19.108], [3.982, 6.815, 21.83], [4.329, 9.98, 15.373], [9.196, 8.568, 23.79], [1.058, 6.899, 18.585], [5.157, 6.956, 14.648], [3.938, 5.069, 23.79], [6.38, 5.065, 23.84], [3.976, 3.323, 21.83], [6.716, 1.648, 18.602], [5.235, 6.816, 23.416], [7.167, 7.039, 15.372], [2.569, 5.067, 22.314], [1.474, 4.844, 18.187], [9.688, 6.808, 19.757], [7.07, 5.025, 18.299], [6.701, 3.316, 22.026], [10.488, 6.816, 23.411], [5.259, 8.924, 19.578], [7.812, 2.909, 12.647], [7.665, 10.296, 18.354], [2.798, 1.578, 20.287], [9.227, 3.315, 21.832], [3.89, 3.156, 19.703], [1.43, 8.903, 18.453], [7.818, 5.066, 22.316], [9.307, 10.308, 19.667], [9.23, 10.315, 21.832], [1.131, 5.067, 23.837], [2.602, 3.021, 18.127], [3.964, 10.491, 19.59], [1.13, 1.565, 23.843], [6.387, 8.568, 23.841], [6.704, 10.315, 22.024], [5.23, 3.316, 23.414], [7.653, 8.649, 14.218], [6.04, 8.144, 16.741], [6.706, 6.818, 22.029], [5.238, 10.314, 23.414], [1.454, 10.317, 22.028], [3.98, 10.313, 21.833], [0.121, 4.975, 19.826], [9.23, 6.818, 21.83], [0.958, 5.517, 16.361], [2.573, 8.567, 22.316], [2.567, 1.567, 22.316], [8.051, 1.575, 20.193], [5.477, 3.569, 18.399], [1.457, 6.818, 22.022], [0.528, 1.42, 16.164], [10.481, 3.315, 23.416], [3.463, 5.472, 17.497], [7.822, 8.566, 22.317], [1.137, 8.565, 23.839], [3.346, 8.292, 17.577], [9.291, 5.961, 13.727], [8.022, 3.184, 18.175], [3.88, 6.936, 19.38], [9.065, 6.746, 12.098], [0.052, 8.683, 19.977], [0.135, 0.958, 14.48], [6.444, 5.277, 16.432], [2.717, 7.433, 15.187], [4.368, 4.131, 16.142], [8.099, 4.988, 20.151], [1.031, 1.545, 17.926], [0.435, 7.296, 13.776], [1.023, 2.252, 13.528], [9.09, 6.55, 15.404], [0.043, 1.488, 19.64], [4.191, 8.25, 15.914], [1.552, 6.107, 14.843], [7.12, 10.002, 12.0], [7.394, 5.689, 13.786], [5.321, 1.194, 12.589], [6.276, 2.362, 13.573], [0.967, 9.893, 14.14], [8.33, 6.801, 18.187], [2.7, 8.801, 20.119]]}, "structure_after_r2SCAN": {"cell_angstrom": [10.5, 10.5, 29.0], "elements": "Si O Si O O O O O O Si O O Si O O O Si O O O Si O O O Si O O O O O Si O Si Si Si Si Si Si O O O O O Si Si O O O Si O O Si O Si Si O O Si O Si O O O O Si O O O O O Si O O Hf O O O O O O O O Hf Hf O Hf O O Hf O O O O O O O O O Hf Hf Hf Hf Hf Hf Hf O Hf O O O O O Hf Hf Hf Hf O O O Hf O O O Hf O O O Hf O O O O O Hf Hf O O O O Hf O Hf O O Ti O Ce O O Ti O O Ce O Ti O O O O Ti Ti O O O Ti O O O", "tags": "001010011000010001111111000001010000111000110110110101100110010001101110211221221112112121212112221212111221111211212211222211222212122112121221111111111111111111111111", "positions_angstrom": [[4.132, 8.754, 5.859], [2.688, 8.373, 5.157], [0.546, 8.77, 13.02], [7.721, 10.191, 6.22], [9.638, 9.28, 12.379], [3.812, 10.216, 6.466], [1.936, 1.716, 5.977], [3.926, 2.517, 10.157], [4.408, 9.256, 11.906], [5.612, 3.394, 6.57], [0.353, 2.418, 8.067], [10.269, 0.332, 6.573], [8.254, 7.881, 8.394], [9.144, 2.814, 10.258], [8.756, 3.938, 7.829], [3.432, 5.638, 8.277], [9.342, 2.672, 8.66], [2.652, 0.069, 10.462], [5.217, 1.684, 19.866], [4.491, 4.82, 10.522], [3.013, 9.081, 11.049], [3.392, 6.164, 12.348], [7.878, 4.97, 10.836], [1.907, 5.937, 10.098], [0.407, 1.832, 6.528], [3.043, 1.366, 8.246], [9.001, 9.326, 8.377], [4.945, 4.82, 6.147], [0.233, 7.231, 5.478], [1.741, 8.661, 11.938], [9.237, 6.753, 5.917], [3.229, 8.072, 9.778], [8.638, 3.799, 6.202], [2.546, 6.866, 8.902], [3.883, 5.871, 6.722], [1.753, 7.31, 6.004], [2.945, 5.197, 11.135], [7.757, 6.549, 11.152], [5.189, 0.304, 10.034], [9.83, 2.774, 5.701], [2.514, 5.866, 5.827], [5.71, 3.415, 8.175], [2.128, 3.946, 11.773], [1.479, 3.737, 13.245], [7.04, 8.724, 6.001], [6.434, 2.932, 10.523], [0.197, 4.731, 13.518], [8.46, 1.379, 8.182], [5.139, 3.489, 9.746], [8.819, 0.596, 13.941], [4.424, 7.41, 6.747], [8.256, 9.752, 13.14], [5.634, 8.903, 5.196], [4.79, 0.949, 15.901], [7.868, 3.394, 11.094], [9.16, 6.843, 7.54], [8.917, 5.226, 5.489], [3.712, 1.002, 9.688], [8.007, 7.4, 9.841], [3.354, 1.25, 6.678], [6.888, 8.104, 7.522], [3.734, 2.159, 15.703], [7.098, 3.296, 5.905], [4.581, 2.198, 6.166], [8.854, 0.055, 7.332], [2.508, 4.421, 14.362], [6.268, 6.915, 11.613], [1.863, 7.658, 7.624], [6.168, 1.627, 15.252], [10.388, 10.36, 17.823], [5.549, 10.408, 11.613], [8.114, 7.74, 5.254], [9.101, 1.733, 23.662], [5.302, 5.898, 12.952], [2.8, 5.115, 19.951], [6.292, 1.731, 23.712], [9.102, 5.235, 23.66], [0.129, 3.418, 17.907], [1.362, 3.482, 21.901], [3.857, 8.732, 23.663], [5.084, 0.738, 17.506], [5.27, 3.933, 13.701], [6.775, 8.538, 18.479], [10.396, 10.48, 23.289], [8.01, 8.631, 20.084], [9.382, 3.422, 19.564], [3.852, 1.738, 23.658], [2.362, 0.362, 18.074], [7.729, 1.733, 22.189], [5.801, 6.587, 19.035], [3.893, 6.981, 21.704], [4.3, 10.043, 15.249], [9.107, 8.734, 23.663], [0.924, 7.048, 18.414], [5.146, 7.074, 14.515], [3.849, 5.236, 23.664], [6.291, 5.231, 23.714], [3.886, 3.489, 21.703], [6.637, 1.794, 18.483], [5.146, 6.982, 23.289], [7.124, 7.085, 15.306], [2.48, 5.233, 22.187], [1.4, 5.002, 18.095], [9.566, 6.957, 19.619], [6.968, 5.167, 18.183], [6.612, 3.482, 21.9], [10.398, 6.982, 23.285], [5.16, 9.068, 19.449], [7.804, 2.938, 12.654], [7.589, 10.442, 18.236], [2.702, 1.756, 20.139], [9.138, 3.481, 21.706], [3.815, 3.316, 19.589], [1.331, 9.038, 18.314], [7.728, 5.233, 22.189], [9.223, 10.465, 19.55], [9.141, 10.481, 21.705], [1.042, 5.233, 23.71], [2.616, 3.229, 17.942], [3.874, 10.644, 19.461], [1.041, 1.731, 23.716], [6.298, 8.734, 23.715], [6.615, 10.481, 21.897], [5.141, 3.483, 23.287], [7.646, 8.704, 14.199], [5.943, 8.22, 16.646], [6.617, 6.984, 21.902], [5.149, 10.481, 23.287], [1.365, 10.483, 21.901], [3.891, 10.479, 21.706], [0.024, 5.139, 19.707], [9.141, 6.984, 21.703], [0.949, 5.547, 16.232], [2.484, 8.734, 22.189], [2.478, 1.733, 22.19], [7.954, 1.736, 20.068], [5.403, 3.7, 18.289], [1.368, 6.984, 21.895], [0.478, 1.58, 16.05], [10.392, 3.481, 23.289], [3.424, 5.658, 17.414], [7.733, 8.733, 22.19], [1.048, 8.731, 23.712], [3.244, 8.425, 17.441], [9.225, 5.931, 13.673], [7.951, 3.336, 18.062], [3.805, 7.1, 19.259], [8.991, 6.853, 12.125], [-0.049, 8.831, 19.832], [0.089, 0.987, 14.4], [6.312, 5.358, 16.328], [2.724, 7.403, 15.066], [4.204, 4.184, 16.104], [8.02, 5.17, 20.021], [0.937, 1.654, 17.814], [0.389, 7.31, 13.731], [0.989, 2.22, 13.389], [9.036, 6.539, 15.336], [-0.048, 1.628, 19.554], [4.158, 8.316, 15.799], [1.545, 6.127, 14.701], [7.098, 10.026, 11.975], [7.329, 5.71, 13.729], [5.285, 1.223, 12.569], [6.238, 2.409, 13.539], [0.913, 9.892, 14.163], [8.208, 6.959, 18.02], [2.6, 8.95, 19.978]]}, "run_times": ["melt and quench of 2 cells with the learned potential PET-MAD, 64 runs (168 atoms): 2,931 to 5,860 s each on 4 vCPUs (AMD EPYC).", "r²SCAN relaxation, 128 runs (168 atoms): 215 to 11,271 s each on 16 vCPUs (AMD EPYC, Intel Xeon).", "HSE06 single point, 4 runs (168 atoms): 455 to 694 s each on 16 vCPUs (AMD EPYC)."]}